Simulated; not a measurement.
{"formula": "ScNiRu2C", "space_group": "P4/mmm", "property": "magnetic ground state among collinear orders", "method": {"name": "r²SCAN", "program": "dft", "known_error": "On metals of V to Ni other than oxides and halides in our tests, it told rightly whether a magnet has a net moment or is an antiferromagnet in 82 of 96, made strong magnets' net moments 14% too large on average, and gave moments to 13 of 22 that have no magnetic order. Its competing phases and elements may have used any of our builds. Put on one zero, their energies agreed within 0.13 meV per atom in nine of ten, but about one magnetic run in fifty ended in another state."}, "notes": ["The moments are spins alone, and a site's is that within a sphere whose radius is about 0.4 of its atom's shortest bond.", "Moments that are too large can reverse the polarisation's sign, as they do in iron.", "In our tests r²SCAN made most magnetic metals' net moments too large, a few by over half. A weak moment can be several times too large, and even a large one may not be real."], "caution": "Some of these results are doubtful; see the notes after them.", "values": {"magnetic_order": "ferromagnetic", "kind_of_order_is_decided_in_this_method": true, "net_moment_μB_per_formula_unit": 1.05, "magnetisation_T": 0.19, "site_moments_μB": {"Sc": -0.07, "Ni": 0.41, "Ru": 0.33}, "spin_polarisation_at_fermi_level_percent": -57, "list_of_orders": [{"order": "parallel spins", "energy_meV_per_magnetic_atom": 0}, {"order": "spins opposed in none of the Ni–Ni pairs at 3.79 Å and half at 4.08 Å (0.2 μB on Ni and 0.3 μB on only half of the Ru)", "energy_meV_per_magnetic_atom": 17.8}, {"order": "spins opposed in all of the Ni–Ni pairs at 3.79 Å and all at 4.08 Å (0.3 μB on Ni and no moment on Ru)", "energy_meV_per_magnetic_atom": 19.9}, {"order": "no moments", "energy_meV_per_magnetic_atom": 23}]}, "structure": {"cell": {"a": 4.085, "c": 3.791}, "sites": [["Sc", "1a", 0, 0, 0], ["Ni", "1c", 0.5, 0.5, 0], ["Ru", "2e", 0, 0.5, 0.5], ["C", "1d", 0.5, 0.5, 0.5]], "relaxed_in": "r²SCAN", "starting_structure": "a calculated one from the Alexandria database"}, "ground_state": {"method": "r²SCAN", "program": "dft", "energy_above_hull_meV_per_atom": 0}, "notes_on_the_results": {"notes": ["By their coarse meshes of k-points, the list's energies can be several meV off.", "The polarisation is averaged over about 0.1 eV, and is negative since it favours the minority spin.", "DFT often gives a metal weak moments that the real one lacks, so this one's may not be real.", "This is the lowest state found from 11 collinear starts. The list's distances and energies, per Ni or Ru atom, are from rougher runs with fewer k-points, on the structure relaxed from parallel spins. With the two compared states relaxed and with the full k-points, the best other state lies 17.9 meV per Ni or Ru atom higher."]}}